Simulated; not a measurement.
{"series": "Core levels after adsorption of SiMe2(NMe2)2 on metals with adsorbed O", "what_changes": "the metal, with its usual cover of O", "about": "These values are gathered from the members' own records, and the series may have further members that aren't given here. A pair of members is compared in the methods that have both. The methods disagree on it if two put it in opposite orders, each by more than any stated margin, and it's otherwise too close to tell if one is within that margin. Signs are counted likewise. A percentage is null where the mean size is within the margin. Agreement between methods doesn't show that they're right.", "quantities": [{"quantity": "Si 2p3/2 binding energy from the Fermi level, in eV", "methods_and_checks": ["Plane-wave PAW DFT in VASP 6.6.1, as the difference of total energies with and without a core hole, corrected on a surface for the hole's periodic images. Each functional takes the same structure, which r²SCAN+rVV10 in our DFT code relaxed, mostly from a learned potential's proposal. Each element's binding energies are tied to one measured line, so the functionals' agreement on their size shows little, and it's their changes between members that test them. The runs have a frozen core, and on our test molecules r²SCAN's 2p shifts of Al, Si, P and S were on average 6 to 7% larger than all-electron PySCF's, by up to 0.6 eV, and some metals' were off by as large a share or more. A small shift whose initial- and final-state parts nearly cancel can be off by a larger one. A member with unlike atoms of an element gives the sort that its note names. Unless the quantity names an element, that atom can be of another element from one member to the next, as the one that binds comes first. Outside metals each face has its own zero, its vacuum level, so a change of binding energy between faces includes that of their potentials, and spectra wouldn't show it as it stands. Members can differ in their site and coverage, and their own records have the known errors."], "members": [{"member": "Mo(110), with half a layer of O in threefold hollows (2×1)", "note": "2p3/2 of Si in SiMe2(NMe2)2, bonded to 2 C and 2 N, and to O of the surface; its sort is unchecked against measurements", "r²SCAN": 101.32, "RPBE": 101.29, "PBEsol": 101.22}, {"member": "Ru(0001), with a quarter layer of O in hcp hollows (2×2)", "note": "2p3/2 of Si in SiMe2(NMe2)2, bonded to 2 N and 2 C; its own record has a doubt; its sort is unchecked against measurements. With a hole in every cell the work function is under 2 eV, so the species probably draws too many electrons.", "r²SCAN": 101.06, "RPBE": 101.08, "PBEsol": 100.98}, {"member": "Ir(111), with a quarter layer of O in fcc hollows (2×2)", "note": "2p3/2 of Si in SiMe2(NMe2)2, bonded to 2 N and 2 C; its own record has a doubt; its sort is unchecked against measurements. With a hole in every cell the work function is under 2 eV, so the species probably draws too many electrons.", "r²SCAN": 100.94, "RPBE": 100.97, "PBEsol": 100.91}], "agreement": {"margin": 0.1, "all methods": {"on_each_member's_sign": {"agree": 3, "disagree": 0}, "on_each_pair's_order": {"agree": 2, "disagree": 0, "too_close_to_tell": 1}}, "RPBE against r²SCAN": {"on_each_member's_sign": {"agree": 3, "disagree": 0}, "on_each_pair's_order": {"agree": 3, "disagree": 0}, "mean_difference": 0.00667, "mean_absolute_difference_as_percent_of_the_mean_size": 0.0, "mean_absolute_difference_in_changes_between_members_as_percent_of_their_mean_size": 15.8}, "PBEsol against r²SCAN": {"on_each_member's_sign": {"agree": 3, "disagree": 0}, "on_each_pair's_order": {"agree": 2, "disagree": 0, "too_close_to_tell": 1}, "mean_difference": -0.07, "mean_absolute_difference_as_percent_of_the_mean_size": 0.1, "mean_absolute_difference_in_changes_between_members_as_percent_of_their_mean_size": 18.4}}}, {"quantity": "shift from free SiMe2(NMe2)2's Si bonded to 2 N and 2 C, in eV", "methods_and_checks": ["Plane-wave PAW DFT in VASP 6.6.1, as the difference of total energies with and without a core hole, corrected on a surface for the hole's periodic images. Each functional takes the same structure, which r²SCAN+rVV10 in our DFT code relaxed, mostly from a learned potential's proposal. Each element's binding energies are tied to one measured line, so the functionals' agreement on their size shows little, and it's their changes between members that test them. The runs have a frozen core, and on our test molecules r²SCAN's 2p shifts of Al, Si, P and S were on average 6 to 7% larger than all-electron PySCF's, by up to 0.6 eV, and some metals' were off by as large a share or more. A small shift whose initial- and final-state parts nearly cancel can be off by a larger one. A member with unlike atoms of an element gives the sort that its note names. Unless the quantity names an element, that atom can be of another element from one member to the next, as the one that binds comes first. Outside metals each face has its own zero, its vacuum level, so a change of binding energy between faces includes that of their potentials, and spectra wouldn't show it as it stands. Members can differ in their site and coverage, and their own records have the known errors."], "members": [{"member": "Mo(110), with half a layer of O in threefold hollows (2×1)", "note": "2p3/2 of Si in SiMe2(NMe2)2, bonded to 2 C and 2 N, and to O of the surface; counted from free SiMe2(NMe2)2's Si bonded to 2 N and 2 C; its sort is unchecked against measurements", "r²SCAN": 0.48, "RPBE": 0.34, "PBEsol": 0.47}, {"member": "Ru(0001), with a quarter layer of O in hcp hollows (2×2)", "note": "2p3/2 of Si in SiMe2(NMe2)2, bonded to 2 N and 2 C; counted from free SiMe2(NMe2)2's Si bonded to 2 N and 2 C; its own record has a doubt; its sort is unchecked against measurements. With a hole in every cell the work function is under 2 eV, so the species probably draws too many electrons.", "r²SCAN": 0.33, "RPBE": 0.24, "PBEsol": 0.38}, {"member": "Ir(111), with a quarter layer of O in fcc hollows (2×2)", "note": "2p3/2 of Si in SiMe2(NMe2)2, bonded to 2 N and 2 C; counted from free SiMe2(NMe2)2's Si bonded to 2 N and 2 C; its own record has a doubt; its sort is unchecked against measurements. With a hole in every cell the work function is under 2 eV, so the species probably draws too many electrons.", "r²SCAN": 0.71, "RPBE": 0.59, "PBEsol": 0.74}], "agreement": {"margin": 0.1, "all methods": {"on_each_member's_sign": {"agree": 3, "disagree": 0}, "on_each_pair's_order": {"agree": 2, "disagree": 0, "too_close_to_tell": 1}}, "RPBE against r²SCAN": {"on_each_member's_sign": {"agree": 3, "disagree": 0}, "on_each_pair's_order": {"agree": 2, "disagree": 0, "too_close_to_tell": 1}, "mean_difference": -0.117, "mean_absolute_difference_as_percent_of_the_mean_size": 23.0, "mean_absolute_difference_in_changes_between_members_as_percent_of_their_mean_size": 13.2}, "PBEsol against r²SCAN": {"on_each_member's_sign": {"agree": 3, "disagree": 0}, "on_each_pair's_order": {"agree": 2, "disagree": 0, "too_close_to_tell": 1}, "mean_difference": 0.0233, "mean_absolute_difference_as_percent_of_the_mean_size": 5.9, "mean_absolute_difference_in_changes_between_members_as_percent_of_their_mean_size": 15.8}}}, {"quantity": "N 1s binding energy from the Fermi level, in eV", "methods_and_checks": ["Plane-wave PAW DFT in VASP 6.6.1, as the difference of total energies with and without a core hole, corrected on a surface for the hole's periodic images. Each functional takes the same structure, which r²SCAN+rVV10 in our DFT code relaxed, mostly from a learned potential's proposal. Each element's binding energies are tied to one measured line, so the functionals' agreement on their size shows little, and it's their changes between members that test them. The runs have a frozen core, and on our test molecules r²SCAN's 2p shifts of Al, Si, P and S were on average 6 to 7% larger than all-electron PySCF's, by up to 0.6 eV, and some metals' were off by as large a share or more. A small shift whose initial- and final-state parts nearly cancel can be off by a larger one. A member with unlike atoms of an element gives the sort that its note names. Unless the quantity names an element, that atom can be of another element from one member to the next, as the one that binds comes first. Outside metals each face has its own zero, its vacuum level, so a change of binding energy between faces includes that of their potentials, and spectra wouldn't show it as it stands. Members can differ in their site and coverage, and their own records have the known errors."], "members": [{"member": "Mo(110), with half a layer of O in threefold hollows (2×1)", "note": "1s of N in SiMe2(NMe2)2, bonded to 2 C and Si, and to Mo of the surface; its sort is unchecked against measurements", "r²SCAN": 398.61, "RPBE": 398.66, "PBEsol": 398.78}, {"member": "Ru(0001), with a quarter layer of O in hcp hollows (2×2)", "note": "1s of N in SiMe2(NMe2)2, bonded to 2 C and Si; its sort is unchecked against measurements", "r²SCAN": 398.41, "RPBE": 398.45, "PBEsol": 398.52}, {"member": "Ir(111), with a quarter layer of O in fcc hollows (2×2)", "note": "1s of N in SiMe2(NMe2)2, bonded to 2 C and Si; its sort is unchecked against measurements", "r²SCAN": 398.22, "RPBE": 398.28, "PBEsol": 398.38}], "agreement": {"margin": 0.1, "all methods": {"on_each_member's_sign": {"agree": 3, "disagree": 0}, "on_each_pair's_order": {"agree": 3, "disagree": 0}}, "RPBE against r²SCAN": {"on_each_member's_sign": {"agree": 3, "disagree": 0}, "on_each_pair's_order": {"agree": 3, "disagree": 0}, "mean_difference": 0.05, "mean_absolute_difference_as_percent_of_the_mean_size": 0.0, "mean_absolute_difference_in_changes_between_members_as_percent_of_their_mean_size": 5.1}, "PBEsol against r²SCAN": {"on_each_member's_sign": {"agree": 3, "disagree": 0}, "on_each_pair's_order": {"agree": 3, "disagree": 0}, "mean_difference": 0.147, "mean_absolute_difference_as_percent_of_the_mean_size": 0.0, "mean_absolute_difference_in_changes_between_members_as_percent_of_their_mean_size": 15.4}}}, {"quantity": "shift from free SiMe2(NMe2)2's N bonded to 2 C and Si, in eV", "methods_and_checks": ["Plane-wave PAW DFT in VASP 6.6.1, as the difference of total energies with and without a core hole, corrected on a surface for the hole's periodic images. Each functional takes the same structure, which r²SCAN+rVV10 in our DFT code relaxed, mostly from a learned potential's proposal. Each element's binding energies are tied to one measured line, so the functionals' agreement on their size shows little, and it's their changes between members that test them. The runs have a frozen core, and on our test molecules r²SCAN's 2p shifts of Al, Si, P and S were on average 6 to 7% larger than all-electron PySCF's, by up to 0.6 eV, and some metals' were off by as large a share or more. A small shift whose initial- and final-state parts nearly cancel can be off by a larger one. A member with unlike atoms of an element gives the sort that its note names. Unless the quantity names an element, that atom can be of another element from one member to the next, as the one that binds comes first. Outside metals each face has its own zero, its vacuum level, so a change of binding energy between faces includes that of their potentials, and spectra wouldn't show it as it stands. Members can differ in their site and coverage, and their own records have the known errors."], "members": [{"member": "Mo(110), with half a layer of O in threefold hollows (2×1)", "note": "1s of N in SiMe2(NMe2)2, bonded to 2 C and Si, and to Mo of the surface; counted from free SiMe2(NMe2)2's N bonded to 2 C and Si; its sort is unchecked against measurements", "r²SCAN": 0.05, "RPBE": -0.04, "PBEsol": 0.12}, {"member": "Ru(0001), with a quarter layer of O in hcp hollows (2×2)", "note": "1s of N in SiMe2(NMe2)2, bonded to 2 C and Si; counted from free SiMe2(NMe2)2's N bonded to 2 C and Si; its sort is unchecked against measurements", "r²SCAN": -0.03, "RPBE": -0.13, "PBEsol": 0.01}, {"member": "Ir(111), with a quarter layer of O in fcc hollows (2×2)", "note": "1s of N in SiMe2(NMe2)2, bonded to 2 C and Si; counted from free SiMe2(NMe2)2's N bonded to 2 C and Si; its sort is unchecked against measurements", "r²SCAN": 0.28, "RPBE": 0.15, "PBEsol": 0.3}], "agreement": {"margin": 0.1, "all methods": {"on_each_member's_sign": {"agree": 1, "disagree": 0, "too_close_to_tell": 2}, "on_each_pair's_order": {"agree": 2, "disagree": 0, "too_close_to_tell": 1}}, "RPBE against r²SCAN": {"on_each_member's_sign": {"agree": 1, "disagree": 0, "too_close_to_tell": 2}, "on_each_pair's_order": {"agree": 2, "disagree": 0, "too_close_to_tell": 1}, "mean_difference": -0.107, "mean_absolute_difference_as_percent_of_the_mean_size": 88.9, "mean_absolute_difference_in_changes_between_members_as_percent_of_their_mean_size": 12.9}, "PBEsol against r²SCAN": {"on_each_member's_sign": {"agree": 1, "disagree": 0, "too_close_to_tell": 2}, "on_each_pair's_order": {"agree": 2, "disagree": 0, "too_close_to_tell": 1}, "mean_difference": 0.0433, "mean_absolute_difference_as_percent_of_the_mean_size": 36.1, "mean_absolute_difference_in_changes_between_members_as_percent_of_their_mean_size": 16.1}}}, {"quantity": "C 1s binding energy from the Fermi level, in eV", "methods_and_checks": ["Plane-wave PAW DFT in VASP 6.6.1, as the difference of total energies with and without a core hole, corrected on a surface for the hole's periodic images. Each functional takes the same structure, which r²SCAN+rVV10 in our DFT code relaxed, mostly from a learned potential's proposal. Each element's binding energies are tied to one measured line, so the functionals' agreement on their size shows little, and it's their changes between members that test them. The runs have a frozen core, and on our test molecules r²SCAN's 2p shifts of Al, Si, P and S were on average 6 to 7% larger than all-electron PySCF's, by up to 0.6 eV, and some metals' were off by as large a share or more. A small shift whose initial- and final-state parts nearly cancel can be off by a larger one. A member with unlike atoms of an element gives the sort that its note names. Unless the quantity names an element, that atom can be of another element from one member to the next, as the one that binds comes first. Outside metals each face has its own zero, its vacuum level, so a change of binding energy between faces includes that of their potentials, and spectra wouldn't show it as it stands. Members can differ in their site and coverage, and their own records have the known errors."], "members": [{"member": "Mo(110), with half a layer of O in threefold hollows (2×1)", "note": "1s of C in SiMe2(NMe2)2, bonded to 3 H and N; its sort is unchecked against measurements", "r²SCAN": 285.33, "RPBE": 285.32, "PBEsol": 285.26}, {"member": "Ru(0001), with a quarter layer of O in hcp hollows (2×2)", "note": "1s of C in SiMe2(NMe2)2, bonded to 3 H and N; the mean of 2 at 285.63 and 2 at 285.19 in r²SCAN; its own record has a doubt; its sort is unchecked against measurements. With a hole in every cell the work function is under 2 eV, so the species probably draws too many electrons.", "r²SCAN": 285.41, "RPBE": 285.41, "PBEsol": 285.34}, {"member": "Ir(111), with a quarter layer of O in fcc hollows (2×2)", "note": "1s of C in SiMe2(NMe2)2, bonded to 3 H and N; the mean of 2 at 285.43 and 2 at 284.74 in r²SCAN; its sort is unchecked against measurements", "r²SCAN": 285.09, "RPBE": 285.12, "PBEsol": 285.08}], "agreement": {"margin": 0.1, "all methods": {"on_each_member's_sign": {"agree": 3, "disagree": 0}, "on_each_pair's_order": {"agree": 2, "disagree": 0, "too_close_to_tell": 1}}, "RPBE against r²SCAN": {"on_each_member's_sign": {"agree": 3, "disagree": 0}, "on_each_pair's_order": {"agree": 2, "disagree": 0, "too_close_to_tell": 1}, "mean_difference": 0.00667, "mean_absolute_difference_as_percent_of_the_mean_size": 0.0, "mean_absolute_difference_in_changes_between_members_as_percent_of_their_mean_size": 12.5}, "PBEsol against r²SCAN": {"on_each_member's_sign": {"agree": 3, "disagree": 0}, "on_each_pair's_order": {"agree": 2, "disagree": 0, "too_close_to_tell": 1}, "mean_difference": -0.05, "mean_absolute_difference_as_percent_of_the_mean_size": 0.0, "mean_absolute_difference_in_changes_between_members_as_percent_of_their_mean_size": 18.8}}}, {"quantity": "shift from free SiMe2(NMe2)2's C bonded to 3 H and N, in eV", "methods_and_checks": ["Plane-wave PAW DFT in VASP 6.6.1, as the difference of total energies with and without a core hole, corrected on a surface for the hole's periodic images. Each functional takes the same structure, which r²SCAN+rVV10 in our DFT code relaxed, mostly from a learned potential's proposal. Each element's binding energies are tied to one measured line, so the functionals' agreement on their size shows little, and it's their changes between members that test them. The runs have a frozen core, and on our test molecules r²SCAN's 2p shifts of Al, Si, P and S were on average 6 to 7% larger than all-electron PySCF's, by up to 0.6 eV, and some metals' were off by as large a share or more. A small shift whose initial- and final-state parts nearly cancel can be off by a larger one. A member with unlike atoms of an element gives the sort that its note names. Unless the quantity names an element, that atom can be of another element from one member to the next, as the one that binds comes first. Outside metals each face has its own zero, its vacuum level, so a change of binding energy between faces includes that of their potentials, and spectra wouldn't show it as it stands. Members can differ in their site and coverage, and their own records have the known errors."], "members": [{"member": "Mo(110), with half a layer of O in threefold hollows (2×1)", "note": "1s of C in SiMe2(NMe2)2, bonded to 3 H and N; counted from free SiMe2(NMe2)2's C bonded to 3 H and N; its sort is unchecked against measurements", "r²SCAN": -0.62, "RPBE": -0.74, "PBEsol": -0.6}, {"member": "Ru(0001), with a quarter layer of O in hcp hollows (2×2)", "note": "1s of C in SiMe2(NMe2)2, bonded to 3 H and N; the mean of 2 at -0.16 and 2 at -0.67 in r²SCAN; counted from free SiMe2(NMe2)2's C bonded to 3 H and N and free SiMe2(NMe2)2's C bonded to 3 H and N (the mean of 2 such atoms, at 291.07 eV in r²SCAN); its own record has a doubt; its sort is unchecked against measurements. With a hole in every cell the work function is under 2 eV, so the species probably draws too many electrons.", "r²SCAN": -0.42, "RPBE": -0.53, "PBEsol": -0.37}, {"member": "Ir(111), with a quarter layer of O in fcc hollows (2×2)", "note": "1s of C in SiMe2(NMe2)2, bonded to 3 H and N; the mean of 2 at 0.07 and 2 at -0.55 in r²SCAN; counted from free SiMe2(NMe2)2's C bonded to 3 H and N (the mean of 2 such atoms, at 291.07 eV in r²SCAN) and free SiMe2(NMe2)2's C bonded to 3 H and N; its sort is unchecked against measurements", "r²SCAN": -0.24, "RPBE": -0.37, "PBEsol": -0.2}], "agreement": {"margin": 0.1, "all methods": {"on_each_member's_sign": {"agree": 3, "disagree": 0}, "on_each_pair's_order": {"agree": 3, "disagree": 0}}, "RPBE against r²SCAN": {"on_each_member's_sign": {"agree": 3, "disagree": 0}, "on_each_pair's_order": {"agree": 3, "disagree": 0}, "mean_difference": -0.12, "mean_absolute_difference_as_percent_of_the_mean_size": 28.1, "mean_absolute_difference_in_changes_between_members_as_percent_of_their_mean_size": 5.3}, "PBEsol against r²SCAN": {"on_each_member's_sign": {"agree": 3, "disagree": 0}, "on_each_pair's_order": {"agree": 3, "disagree": 0}, "mean_difference": 0.0367, "mean_absolute_difference_as_percent_of_the_mean_size": 8.6, "mean_absolute_difference_in_changes_between_members_as_percent_of_their_mean_size": 7.9}}}, {"quantity": "shift from free SiMe2(NMe2)2's C bonded to 3 H and Si, in eV", "methods_and_checks": ["Plane-wave PAW DFT in VASP 6.6.1, as the difference of total energies with and without a core hole, corrected on a surface for the hole's periodic images. Each functional takes the same structure, which r²SCAN+rVV10 in our DFT code relaxed, mostly from a learned potential's proposal. Each element's binding energies are tied to one measured line, so the functionals' agreement on their size shows little, and it's their changes between members that test them. The runs have a frozen core, and on our test molecules r²SCAN's 2p shifts of Al, Si, P and S were on average 6 to 7% larger than all-electron PySCF's, by up to 0.6 eV, and some metals' were off by as large a share or more. A small shift whose initial- and final-state parts nearly cancel can be off by a larger one. A member with unlike atoms of an element gives the sort that its note names. Unless the quantity names an element, that atom can be of another element from one member to the next, as the one that binds comes first. Outside metals each face has its own zero, its vacuum level, so a change of binding energy between faces includes that of their potentials, and spectra wouldn't show it as it stands. Members can differ in their site and coverage, and their own records have the known errors."], "members": [{"member": "Mo(110), with half a layer of O in threefold hollows (2×1)", "note": "1s of C in SiMe2(NMe2)2, bonded to 3 H and Si; counted from free SiMe2(NMe2)2's C bonded to 3 H and Si; its own record has a doubt; its sort is unchecked against measurements. With a hole in every cell the work function is under 2 eV, so the species probably draws too many electrons.", "r²SCAN": -0.51, "RPBE": -0.6, "PBEsol": -0.47}, {"member": "Ru(0001), with a quarter layer of O in hcp hollows (2×2)", "note": "1s of C in SiMe2(NMe2)2, bonded to 3 H and Si; counted from free SiMe2(NMe2)2's C bonded to 3 H and Si; its own record has a doubt; its sort is unchecked against measurements. With a hole in every cell the work function is under 2 eV, so the species probably draws too many electrons.", "r²SCAN": 0.6, "RPBE": 0.42, "PBEsol": 0.62}, {"member": "Ir(111), with a quarter layer of O in fcc hollows (2×2)", "note": "1s of C in SiMe2(NMe2)2, bonded to 3 H and Si; counted from free SiMe2(NMe2)2's C bonded to 3 H and Si; its sort is unchecked against measurements", "r²SCAN": 0.31, "RPBE": 0.21, "PBEsol": 0.34}], "agreement": {"margin": 0.1, "all methods": {"on_each_member's_sign": {"agree": 3, "disagree": 0}, "on_each_pair's_order": {"agree": 3, "disagree": 0}}, "RPBE against r²SCAN": {"on_each_member's_sign": {"agree": 3, "disagree": 0}, "on_each_pair's_order": {"agree": 3, "disagree": 0}, "mean_difference": -0.123, "mean_absolute_difference_as_percent_of_the_mean_size": 26.1, "mean_absolute_difference_in_changes_between_members_as_percent_of_their_mean_size": 8.1}, "PBEsol against r²SCAN": {"on_each_member's_sign": {"agree": 3, "disagree": 0}, "on_each_pair's_order": {"agree": 3, "disagree": 0}, "mean_difference": 0.03, "mean_absolute_difference_as_percent_of_the_mean_size": 6.3, "mean_absolute_difference_in_changes_between_members_as_percent_of_their_mean_size": 1.8}}}, {"quantity": "shift from the substrate's own line, of a surface atom that the species has changed, in eV", "methods_and_checks": ["Plane-wave PAW DFT in VASP 6.6.1, as the difference of total energies with and without a core hole, corrected on a surface for the hole's periodic images. Each functional takes the same structure, which r²SCAN+rVV10 in our DFT code relaxed, mostly from a learned potential's proposal. Each element's binding energies are tied to one measured line, so the functionals' agreement on their size shows little, and it's their changes between members that test them. The runs have a frozen core, and on our test molecules r²SCAN's 2p shifts of Al, Si, P and S were on average 6 to 7% larger than all-electron PySCF's, by up to 0.6 eV, and some metals' were off by as large a share or more. A small shift whose initial- and final-state parts nearly cancel can be off by a larger one. A member with unlike atoms of an element gives the sort that its note names. Unless the quantity names an element, that atom can be of another element from one member to the next, as the one that binds comes first. Outside metals each face has its own zero, its vacuum level, so a change of binding energy between faces includes that of their potentials, and spectra wouldn't show it as it stands. Members can differ in their site and coverage, and their own records have the known errors."], "members": [{"member": "Mo(110), with half a layer of O in threefold hollows (2×1)", "note": "3d5/2 of surface Mo bonded to O and 10 Mo, and to N of the species; its sort is unchecked against measurements", "r²SCAN": 0.21, "RPBE": 0.16, "PBEsol": 0.16}, {"member": "Ru(0001), with a quarter layer of O in hcp hollows (2×2)", "note": "3d5/2 of surface Ru bonded to H and 9 Ru; its sort is unchecked against measurements", "r²SCAN": -0.44, "RPBE": -0.42, "PBEsol": -0.39}, {"member": "Ir(111), with a quarter layer of O in fcc hollows (2×2)", "note": "4f7/2 of surface Ir bonded to H and 9 Ir; its sort is unchecked against measurements", "r²SCAN": -0.54, "RPBE": -0.53, "PBEsol": -0.51}], "agreement": {"margin": 0.1, "all methods": {"on_each_member's_sign": {"agree": 3, "disagree": 0}, "on_each_pair's_order": {"agree": 2, "disagree": 0, "too_close_to_tell": 1}}, "RPBE against r²SCAN": {"on_each_member's_sign": {"agree": 3, "disagree": 0}, "on_each_pair's_order": {"agree": 2, "disagree": 0, "too_close_to_tell": 1}, "mean_difference": -0.00667, "mean_absolute_difference_as_percent_of_the_mean_size": 6.7, "mean_absolute_difference_in_changes_between_members_as_percent_of_their_mean_size": 9.3}, "PBEsol against r²SCAN": {"on_each_member's_sign": {"agree": 3, "disagree": 0}, "on_each_pair's_order": {"agree": 2, "disagree": 0, "too_close_to_tell": 1}, "mean_difference": 0.01, "mean_absolute_difference_as_percent_of_the_mean_size": 10.9, "mean_absolute_difference_in_changes_between_members_as_percent_of_their_mean_size": 13.3}}}]}